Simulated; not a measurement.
{"formula": "TiNbO4", "space_group": "I4_1md", "property": "infrared spectrum", "method": {"name": "PBEsol+U (U = 4 eV on Ti), from the harmonic vibrations at Γ and the Born charges", "program": "dft", "known_error": "In our tests of r²SCAN on 200 measured infrared and Raman lines of 41 crystals, half of the frequencies were within 1.6% and nine in ten within 7%, soft ones worst, but no intensity was compared with a measurement; none of those tests was in PBEsol+U."}, "notes": ["By symmetry, the optical modes are 6B1 + 2B2, seen in Raman spectra alone; 5A1 + 9E, seen in both Raman and infrared spectra; and 2A2, seen in neither.", "The magnetic order has less symmetry than the atoms, and the modes are averaged over its domains, so any splitting that it causes is left out.", "The lines are at their harmonic, transverse frequencies. Stability away from Γ wasn't calculated. Only some are described one by one, mostly the strongest. Intensities are areas, averaged over directions and for a mole of the formula as it's written. A relative one has the largest as 100, and is null where symmetry forbids the line. Brackets give the direction of the field that is absorbed. Only the main shares of the kinetic energy are given. A line with no motion named may still stretch bonds.", "The remaining notes are on the crystal's structure and ground state.", "r²SCAN+U can choose the wrong magnetic order, or give one to a crystal that really has none.", "A U can give moments to a compound with one d electron that really has none, as it does the metal SrVO₃, and VO₂, whose ions really pair."], "caution": "Some of these results are doubtful; see the notes after them.", "values": {"infrared_active_lines": 14, "strongest_line_cm-1": 312, "its_intensity_km_per_mol": 2894, "total_intensity_km_per_mol": 10724, "highest_polar_longitudinal_frequency_cm-1": 793, "lines": [{"frequency_cm-1": 84, "symmetry": "E (⊥ c)", "relative_intensity": 84, "raman_active": true, "kinetic_energy": "Nb 43%, O 35%, Ti 22%"}, {"frequency_cm-1": 153, "symmetry": "E (⊥ c)", "relative_intensity": 39, "raman_active": true, "kinetic_energy": "O 70%, Nb 22%"}, {"frequency_cm-1": 259, "symmetry": "E (⊥ c)", "relative_intensity": 13, "raman_active": true, "kinetic_energy": "O 53%, Ti 44%"}, {"frequency_cm-1": 312, "symmetry": "A1 (∥ c)", "relative_intensity": 100, "raman_active": true, "kinetic_energy": "O 70%, Nb 18%", "motion": "stretches Ti–O and Nb–O"}, {"frequency_cm-1": 336, "symmetry": "E (⊥ c)", "relative_intensity": 10, "raman_active": true, "kinetic_energy": "Ti 39%, Nb 35%, O 26%"}, {"frequency_cm-1": 425, "symmetry": "E (⊥ c)", "relative_intensity": 24, "raman_active": true, "kinetic_energy": "O 87%", "motion": "stretches Ti–O"}, {"frequency_cm-1": 450, "symmetry": "E (⊥ c)", "relative_intensity": 15, "raman_active": true, "kinetic_energy": "O 88%", "motion": "stretches Nb–O"}, {"frequency_cm-1": 461, "symmetry": "E (⊥ c)", "relative_intensity": 38, "raman_active": true, "kinetic_energy": "O 94%", "motion": "stretches Ti–O and Nb–O"}, {"frequency_cm-1": 578, "symmetry": "E (⊥ c)", "relative_intensity": 43, "raman_active": true, "kinetic_energy": "O 91%", "motion": "stretches Nb–O and Ti–O"}, {"frequency_cm-1": 809, "symmetry": "B1", "relative_intensity": null, "raman_active": true, "kinetic_energy": "O 100%", "motion": "stretches Nb–O"}], "all_absorbing_lines_cm-1": [84, 153, 224, 259, 312, 336, 346, 413, 425, 450, 461, 557, 578, 726], "their_relative_intensities": [84, 39, 0, 13, 100, 10, 0, 0, 24, 15, 38, 0, 43, 4]}, "structure": {"cell": {"a": 6.679, "c": 6.141}, "sites": [["Ti", "4a", 0, 0, 0], ["Nb", "4a", 0, 0, 0.4875], ["O", "8b", 0, 0.1983, 0.7401], ["O", "8b", 0, 0.203, 0.2629]], "relaxed_in": "r²SCAN+U (U = 1.4 eV on Ti)", "starting_structure": "a guess, made by putting other elements into another crystal's structure, and relaxing or resizing it with learned potentials"}, "ground_state": {"method": "r²SCAN+U", "program": "dft", "energy_above_hull_meV_per_atom": 0, "magnetic_order": "antiferromagnetic"}, "notes_on_the_results": {"notes": ["Perturbation theory here doesn't take r²SCAN+U with spin, so the crystal was relaxed again in PBEsol+U, with a U of 4 eV on Ti. These results are for that crystal, and the structure that is given is the one from which it began. The new cell is 0.2% larger, and its gap on the k-mesh is 1.54 eV.", "The second strongest line, at 84 cm⁻¹, is 84% as strong as the strongest, so a small error could make them change places.", "The Born charges, as means over directions and each element's atoms, are 4.04 for Ti, 7.61 for Nb and −2.91 for O."]}, "run_times": {"this_property": ["PBEsol+U single point, 4 runs (24 atoms, spin-polarised): from 5 s (18 k-points, light settings) to 25 s (32 k-points) on 4 vCPUs (AMD EPYC), summing to 55 s.", "PBEsol+U single point (24 atoms, 128 k-points, spin-polarised): 35 s on 16 vCPUs (Intel Xeon).", "PBEsol+U search for the lowest filling of the orbitals, 2 runs (24 atoms, 16 k-points, spin-polarised, light settings): 4 to 36 s each on 4 vCPUs (AMD EPYC).", "PBEsol+U relaxation (24 atoms, 32 k-points, spin-polarised, 7 steps): 71 s on 16 vCPUs (Intel Xeon).", "PBEsol+U single point with band energies, 2 runs (24 atoms, 128 k-points, spin-polarised): 54 s (bands at 22 k-points) and 81 s (bands at 76 k-points) on 16 vCPUs (Intel Xeon).", "PBEsol+U DFPT Γ-point phonons, permittivity and Born charges with their ground state (24 atoms, 63 k-points, 256-point k-mesh for the field's response in a reduced basis, spin-polarised): 23 min on 32 vCPUs (AMD EPYC).", "Together these used 13 vCPU-hours."]}}